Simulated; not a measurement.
{"what": "Modifying a surface, as before an etch: added HF, on a rearranged form of hydroxylated α-Al₂O₃(1-102), with terminal OH and bridging OH", "coverage": "6 HF molecules in the cell, which is 4.9 per nm², or 6/5 for each (1×1) cell of the unreconstructed face", "series": "The coverage changes, through 1, 2, 4, 6 and 8 in the cell.", "method": "Plane-wave PAW DFT in our DFT code, with a smooth cutoff centred on 570 eV, a Γ-centred 2×2 mesh, a dipole correction, and Gaussian smearing of 0.02 eV, extrapolated to zero. Slabs and gases were relaxed in r²SCAN+rVV10. RPBE, rev-vdW-DF2 and HSE06 are single points on the r²SCAN+rVV10 structures and lattice, and of those only rev-vdW-DF2 has dispersion. The cell keeps the untreated lattice, so a modified layer can be strained. Energies have no zero-point, thermal or spin–orbit terms, and none is a barrier. Each slab's energy had a search for lower electronic states, spin-polarised ones included (a lighter one in HSE06). Each gas is the lowest of a few shapes, in each functional's own lowest spin, which needn't be the measured ground state.", "starting_surface": "Al₆₀H₂₀O₁₀₀, over 121.7 Å². The slab was cut from the bulk crystal, with 3 layers of five planes, of which the lowest is held. Water was split on it, at places that were sought with the learned potential PET-MAD and ranked in r²SCAN+rVV10. Its back has the same ending, which is held too. All that, and any count in its name, describes the surface as it was first made. A further search with nothing added, on learned potentials and then in DFT, found a rearranged form, which is the start here. Its energy against the first, in eV a cell, is -0.35 in r²SCAN+rVV10, +0.01 in RPBE and -0.27 in rev-vdW-DF2. Back bonds broken: none. New ones: none. It has 4 fewer OH and 2 more H₂O. A real surface needn't have this form.", "search": "Basin hopping with short anneals, on the learned potentials PET-MAD-XS and PET-MAD-S (1.6), which have no spin, tried 11,224 structures, with the added atoms on the surface, in its bonds and beneath it. The lowest from a search that began on the surface as it was first made was a start and a candidate too. The lowest structures with other added elements were also tried here, first on a learned potential. The surface's own atoms could move, but none was added or lost. A structure didn't count if a molecule had come off (but for a hydride that hydrogen bonds hold), if two like added atoms had bonded, if one lay among the held atoms, or if it stood over 6 Å above the starting top. DFT calculated 17 of them and relaxed 14, with PET-MAD-S choosing the optimiser's steps. The lowest in this cell needn't be the real surface's form, nor one that it can reach.", "known_errors": "This surface's values haven't been checked against measurements. On elemental metals, r²SCAN+rVV10 overbound 14 measured adatoms by a mean 12% of their bonds (0.41 eV), and RPBE erred by 5%. Against nine measured enthalpies of reactions among main-group gases, the bare electronic energies were off by a mean 2% (0.16 eV) in r²SCAN+rVV10, 8% in RPBE, 5% in rev-vdW-DF2 and 2% in HSE06. Against four of tungsten's fluorides, which also lack spin–orbit coupling, r²SCAN+rVV10 overbound by a mean 7% (0.9 eV). Removal energies haven't been checked against measurements, and aren't etch rates. They can jump by several eV between coverages, with how well the hole heals. Of about 1,600 whose remaining atoms another calculation also reached, a fifth were over 10% lower with the rest in its lowest known form. RPBE's removal energies can be far below the others'. In one test each on Si, TiN and HfO₂, relaxing the slabs in RPBE at its own volume raised them by 1, 5 and 19% (up to 0.65 eV), which closed under a fifth of that difference. A second search, twice as hard and from another seed, ended over 0.05 eV a cell above or below the first in 3 of 78 plain overlayers, and in 33 of 76 rebuilt layers. Those 33 differed by a median 3% of the mean reaction energy (0.04 eV), and four by over 10%. On the same structures and one k-point, VASP differed from our DFT code by a mean 0.7% in both 173 reaction energies (0.01 eV) and 100 removal energies (0.03 eV).", "lowest_structure_in_r²SCAN+rVV10": "The added atoms lie on the surface, and break none of its back bonds. Still whole: 0 of the 6 HF. Formed, and still on the surface: 1 H₂O.", "reaction_energies_eV (negative is downhill)": [{"reaction": "HF(g) → HF(surface, split or whole)", "mean_from_the_starting_surface": {"r²SCAN+rVV10": -2.2, "RPBE": -1.52, "rev-vdW-DF2": -1.97, "HSE06": -1.9}, "methods_on_its_sign": "they agree", "mean_from_4_to_6_in_the_cell": {"r²SCAN+rVV10": -1.78, "RPBE": -1.13, "rev-vdW-DF2": -1.56, "HSE06": -1.49}}], "taking_off_an_atom": {"about": "The energy to take one atom of the surface into the gas, alone or with ligands from within 5 Å. PET-MAD-S ranked up to 12 unlike atoms that have enough within that reach, mostly with only their own and the nearest others, and DFT relaxed what the easiest of those left behind. That had no further search, so each value is an upper bound on its reaction's energy in this cell. A lone atom was taken from a modified site. Bonds and moves are net changes, since a like atom can drop into the hole. Only these products were tried.", "from_this_surface": [{"leaves_as": "AlF₃(g)", "its_unpaired_electrons_in_r²SCAN+rVV10": 0, "energy_eV": {"r²SCAN+rVV10": 5.27, "RPBE": 3.4, "rev-vdW-DF2": 4.71, "HSE06": 4.44}, "methods_on_the_sign": "they agree", "bonds_cut": {"Al–O": 5, "Al–F": 2}, "net_bonds_gained_by_the_rest": {"Al–O": 1}, "its_ligands": "It had 1 of its 3 ligands, and took 2 from other atoms.", "atoms_tried": 8, "largest_move_of_the_rest_Å": 2.29}, {"leaves_as": "H₂O(g)", "its_unpaired_electrons_in_r²SCAN+rVV10": 0, "energy_eV": {"r²SCAN+rVV10": 0.81, "RPBE": 0.27, "rev-vdW-DF2": 0.7, "HSE06": 0.56}, "methods_on_the_sign": "they agree", "its_ligands": "It had 2 of its 2 ligands already.", "atoms_tried": 12, "largest_move_of_the_rest_Å": 0.38}]}, "the_modified_layer": {"about": "All in r²SCAN+rVV10, as means over each group. For the surface's own atoms, two numbers are the values before and after the modification. Bonds are judged by distance. A back bond joins two of the starting surface's atoms, other than H and terminal groups, and counts as broken once it's 25% longer or another atom has gone into it. ICOHP (more negative for a stronger covalent bond, and not a bond energy) and the bond order ICOBI come from our DFT code's own, still provisional projection, and compare only between bonds of the same elements. Bader's charges are left out where their basins are in doubt. Löwdin's depend on the projection, and show only trends.", "added_atoms": [{"atoms": "6 F, bonded to 1 Al", "height_over_those_Å": 1.59, "Bader_charge_e": -0.88, "Löwdin_charge_e": -0.55, "F–Al": {"length_Å": 1.718, "ICOHP_eV": -7.08, "ICOBI": 0.52}}, {"atoms": "6 H, bonded to 1 O", "height_over_those_Å": 0.62, "Bader_charge_e": 0.64, "Löwdin_charge_e": 0.42, "H–O": {"length_Å": 0.984, "range_Å": [0.97, 1.03], "ICOHP_eV": -9.05, "ICOBI": 0.74}}], "lowest_and_highest_added_atom_over_the_starting_top_Å": [-1.39, 0.09], "mean_distance_to_the_nearest_like_added_atom_Å": {"H": 2.86, "F": 2.85}, "the_surface's_atoms": [{"atoms": "6 Al, bonded to 1 F of the added atoms", "rise_Å": 0.16, "Bader_charge_e": [2.58, 2.61], "change_of_Löwdin_charge_e": 0.0, "back_bonds_an_atom": {"before": 5.0, "kept": 5.0}, "kept_back_bonds": {"to": "O", "length_Å": [1.875, 1.933], "ICOHP_eV": [-4.98, -4.37], "ICOBI": [0.449, 0.37]}}, {"atoms": "6 O, bonded to 1 H of the added atoms", "rise_Å": 0.23, "Bader_charge_e": [-1.65, -1.47], "change_of_Löwdin_charge_e": 0.13, "back_bonds_an_atom": {"before": 2.5, "kept": 2.5}, "kept_back_bonds": {"to": "Al", "length_Å": [1.84, 1.959], "ICOHP_eV": [-5.57, -4.1], "ICOBI": [0.498, 0.34]}}], "broken_back_bonds_in_the_cell": 0, "held_by_hydrogen_bonds_alone": {"H₂O": 1}}, "levels_eV": {"about": "The edges are the highest filled and lowest empty levels on the mesh, from the vacuum over the top face. The whole slab's are often states of its untreated back, so the upper half's take only levels with a third or more of their weight above about the starting slab's middle, and can jump by 1 eV or more as a level crosses that share. They are a thin slab's, which may be surface states, and aren't the bulk's ionisation energy or electron affinity.", "edges": {"r²SCAN+rVV10": {"before": {"whole_slab": [-6.41, -1.4], "upper_half": [-6.41, -1.4]}, "after": {"whole_slab": [-7.28, -2.2], "upper_half": [-7.28, -1.15]}}, "HSE06": {"before": {"whole_slab": [-7.22, -1.23], "upper_half": [-7.22, -1.23]}, "after": {"whole_slab": [-8.16, -2.1], "upper_half": [-8.16, -1.09]}}}, "rise_of_the_vacuum_level_over_the_held_atoms'_potential": {"r²SCAN+rVV10": 0.89, "RPBE": 0.89, "rev-vdW-DF2": 0.83, "HSE06": 0.96}}, "other_structures": {"others_that_r²SCAN+rVV10_relaxed_to_within_0.01_to_0.2_eV_a_cell": 3, "some_with_other_sites_or_bonds (which needn't be the next lowest)": [{"r²SCAN+rVV10_energy_above_this_one_eV_a_cell": 0.25, "added_atoms": "6 H bonded to 1 O; 5 F bonded to 1 Al; 1 F bonded to 2 Al. Broken bonds of the surface's own: 3. New ones: 1."}]}, "structure": {"about": "Relaxed in r²SCAN+rVV10, in Cartesian Å, and without its 115 deepest atoms.", "cell": [[10.798, 0.0, 0.0], [0.674, 11.272, 0.0], [0.0, 0.0, 33.0]], "added": ["H 3.19 5.62 15.38", "F 1.89 7.64 14.50", "F 1.78 4.76 14.48", "F 4.20 9.28 14.45", "F 3.94 0.83 14.45", "F 8.80 9.87 14.43", "F 8.33 7.07 14.42", "H 4.22 6.72 14.10", "H 11.00 5.97 13.94", "H 2.65 10.42 13.93", "H 10.58 9.04 13.90", "H 5.71 0.02 13.90"], "others": ["H 3.30 7.10 15.68", "O 3.85 6.32 15.55", "H 6.44 5.58 15.20", "H 10.87 3.37 15.15", "H 9.96 11.16 14.77", "H 10.25 1.22 14.76", "H 5.11 2.15 14.75", "H 6.07 3.49 14.73", "O 6.01 2.48 14.57", "O 10.18 0.22 14.56", "O 10.61 2.70 14.51", "O 6.45 4.95 14.47", "H 6.88 8.18 13.92", "H 8.05 4.62 13.89", "H 1.45 2.34 13.86", "O 8.78 4.68 13.22", "O 2.39 11.02 13.20", "O 6.59 8.78 13.20", "O 4.65 6.92 13.19", "O 10.73 6.52 13.18", "O 2.15 2.41 13.17", "O 6.33 0.15 13.16", "O 11.17 9.20 13.15", "O 4.15 4.27 13.07", "O 8.33 2.02 13.06", "Al 9.81 3.10 12.93", "Al 2.38 4.35 12.90", "Al 4.71 8.84 12.90", "Al 5.64 5.34 12.90", "Al 8.87 6.59 12.87", "Al 3.27 0.94 12.86", "Al 1.50 7.69 12.85", "Al 8.12 9.95 12.84", "Al 6.57 2.09 12.83", "Al 11.33 11.11 12.80", "O 0.51 4.04 12.16", "O 2.21 6.07 12.14", "O 4.65 10.56 12.13", "O 2.96 8.56 12.13", "O 7.13 6.29 12.12", "O 8.83 8.31 12.12", "O 10.62 1.53 12.11", "O 4.73 1.79 12.10", "O 6.43 3.79 12.09", "O 9.58 10.81 12.08", "Al 4.56 3.52 11.42", "Al 8.75 1.29 11.40", "Al 3.72 6.85 11.39", "Al 0.40 5.71 11.39", "Al 1.27 2.40 11.38", "Al 2.85 10.25 11.37", "Al 7.00 7.98 11.37", "Al 7.90 4.61 11.36", "Al 5.45 0.12 11.36", "Al 10.30 9.12 11.35", "O 5.19 8.11 11.07", "O 2.36 0.89 11.06", "O 0.60 7.66 11.06", "O 9.37 5.85 11.06", "O 7.21 9.91 11.06", "O 1.02 10.34 11.06", "O 2.74 3.58 11.02", "O 6.93 1.31 11.02", "O 4.80 5.44 10.99", "O 8.99 3.19 10.99"]}, "run_times": ["r²SCAN+rVV10 relaxation of the starting surface in our DFT code, with other functionals' single points, 2 runs (180 atoms): 586 to 1,087 s each on 16 vCPUs (AMD EPYC, AMD EPYC 9755).", "r²SCAN+rVV10 relaxations of a gas in our DFT code, with other functionals' single points, 3 runs (2 to 4 atoms): 85 to 1,851 s each on 8 vCPUs (AMD EPYC).", "r²SCAN+rVV10 relaxations with the treatment undone, in our DFT code (180 atoms): 217 s on 16 vCPUs (AMD EPYC 9755).", "HSE06 single points in our DFT code, from r²SCAN+rVV10's states, 2 runs (180 to 192 atoms): 42 to 111 s each on one H100.", "basin hopping on the learned potentials PET-MAD-XS and PET-MAD-S (1.6) (192 atoms): 6,664 s on 16 vCPUs (Intel Xeon).", "basin hopping on the learned potentials PET-MAD-XS and PET-MAD-S (1.6) (192 atoms): 7,352 s on 32 vCPUs (Intel Xeon).", "r²SCAN+rVV10 relaxations of a coverage's candidates in our DFT code, with other functionals' single points (192 atoms): 5,819 s on 16 vCPUs (AMD EPYC 9755).", "relaxations with a learned potential, and not DFT, 2 runs (192 atoms): 2 s each on one shared H100.", "r²SCAN+rVV10 relaxations of the surfaces that products leave behind, in our DFT code, with other functionals' single points (189 atoms): 2,352 s on 16 vCPUs (AMD EPYC 9755)."]}